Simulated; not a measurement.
{"molecule": "PS2", "what": "The cross section and rate for the ionisation of phosphorus disulfide by electrons, with its polarisability, in the gas", "formula": "PS2", "about": "Each species is calculated as one molecule in vacuum, in its lowest form found. Molecules are chosen to fill series, and some have never been made.", "series": ["The ions of MS2, in the gas"], "method": {"structure": "The lowest form found of the neutral, a doublet, from starts that the learned potential OrbMol-v2 proposed. It was relaxed in ωB97X-D3(BJ), in PySCF.", "cross_section": "The binary-encounter-Bethe (BEB) model of Kim and Rudd (Phys. Rev. A 50, 3954), a formula with no fitted constant, on the binding and kinetic energies of Hartree–Fock orbitals from PySCF 2.15.1. Those are in def2-TZVP. The level with the largest share (80%) of the orbital that ωB97X-D3(BJ)'s ion lacks is moved to ωB97M-V's vertical ionisation energy, as is any that lies above that, and the others keep Hartree–Fock's energies, which are often too deep. The rates depend strongly on those levels, so they're rougher than the peak. It's the total over all the ions that a collision gives, but leaves out excitation followed by autoionisation. Orbitals of like energies are listed together. Atoms beyond Ne have that basis uncontracted, and SBKJC core potentials, after Huo and Kim (Chem. Phys. Lett. 319, 576). Ionisation from those cores is left out.", "on_G₀W₀'s_levels": "The same sum, on ωB97X-D3(BJ)'s orbitals in that basis, with their binding energies from PySCF's G₀W₀ (density-fitted, by analytic continuation), and with no level moved. Each estimates a band of the photoelectron spectrum, without spin–orbit coupling, though beyond about 20 eV a real band often breaks up into satellites. Levels that DFT puts deeper than 40 eV only keep DFT's energies, and are marked so. A level's make-up is Löwdin's, in the free atoms' orbitals. Each spin has levels of its own, which only roughly stand for the ion's multiplets.", "dipole_and_polarisability": "ωB97M-V without its VV10 term, in PySCF, with all electrons in x2c-TZVPPall and diffuse functions. The polarisability is the electronic part alone, from the dipole in small static fields."}, "checks_against_measurements": ["On 13 measured peak cross sections of main-group molecules (etchants, CO2 and halides of Si, Ga, Ge and Sn), BEB on Hartree–Fock's levels is off by a mean of 1.54 Å² (20.6%), and it misses the limits that were set beforehand (20% in values, 50% in their differences, and 85% of those with the right sign). Its mean signed error is -9.8%, and its largest is 3.71 Å². Its differences between related molecules are 38% off, and 10 of the 11 that are clearly not zero have the right sign. On those 13, BEB on G₀W₀'s levels is off by 22.7%, and misses the limits too. On 7 more (alcohols, oxides of nitrogen and C2H2), which are too few to judge, the two are off by 12.5% and 20.6%, or 16.1% and 19.5% with a rough value for SiMe4.", "The rates, and the cross sections away from the peak, aren't checked.", "On 240 measured photoelectron bands up to 20 eV, of 50 small closed-shell molecules with no metal (matched in order), G₀W₀ is off by a mean of 0.24 eV (1.6%) and at most 1.0 eV, which passes the limit of 3% that was set beforehand. On 58 measured first bands of closed shells, many with heavy atoms, G₀W₀ is off by a mean of 0.15 eV (1.3%) and at most 0.5 eV, which passes the limit of 3% that was set beforehand. Radicals' aren't checked.", "On 16 measured polarisabilities (of hydrides, halides, three metallocenes and OsO4), ωB97M-V is off by a mean of 0.31 Å³ (3.6%), which passes the limit of 6% that was set beforehand, as do its trends. It had no case like this one, so this counts as unchecked."], "doubts": ["Some of these results are doubtful; see the notes after them."], "vertical_ionisation_energy_eV": {"ωB97M-V": 9.27, "PBE0-D3(BJ)": 9.34, "r²SCAN-D4": 9.31, "B2GP-PLYP-D3(BJ)": 9.44, "CCSD(T)": 9.26}, "Hartree–Fock_orbitals_[binding_eV,kinetic_eV,electrons]": [[9.9, 18.7, 1], [10.3, 21.3, 1, "moved to the ionisation energy"], [10.4, 18.5, 2], [10.9, 19.8, 1], [12.6, 15.3, 1], [13.0, 15.2, 2], [13.9, 20.1, 1], [14.1, 16.2, 1], [14.9, 20.0, 1], [17.8, 15.6, 1], [19.4, 14.9, 1], [25.9, 12.8, 1], [26.7, 13.0, 1], [28.5, 10.2, 1], [29.3, 10.3, 1]], "BEB_cross_section_Å²": {"10 eV": 0.0785, "12 eV": 0.796, "15 eV": 2.36, "20 eV": 4.97, "30 eV": 8.08, "50 eV": 10.1, "70 eV": 10.2, "100 eV": 9.48, "200 eV": 7.03, "500 eV": 3.9, "1000 eV": 2.31}, "its_peak": {"eV": 60, "Å²": 10.3}, "BEB_rate_coefficient_for_Maxwellian_electrons_m³_per_s": {"kT = 2 eV": {"value": 4e-16, "with_the_methods'_highest_and_lowest_ionisation_energies": [3.9e-16, 4e-16]}, "kT = 3 eV": {"value": 3e-15, "with_the_methods'_highest_and_lowest_ionisation_energies": [3e-15, 3e-15]}, "kT = 5 eV": {"value": 1.8e-14, "with_the_methods'_highest_and_lowest_ionisation_energies": [1.8e-14, 1.8e-14]}, "kT = 10 eV": {"value": 8.4e-14, "with_the_methods'_highest_and_lowest_ionisation_energies": [8.3e-14, 8.4e-14]}}, "on_G₀W₀'s_levels": {"G₀W₀_levels_[binding_eV,kinetic_eV,electrons,make-up]": [[9.4, 21.6, 1, "67% S 3p"], [9.8, 19.3, 1, "96% S 3p"], [10.3, 19.3, 3, "97% S 3p"], [12.3, 15.5, 2, "56% S 3p, 40% P 3p"], [12.6, 15.5, 1, "54% S 3p, 43% P 3p"], [12.9, 16.0, 1, "49% S 3p, 44% P 3p"], [13.4, 20.2, 1, "65% S 3p"], [13.9, 20.0, 1, "67% S 3p"], [16.6, 15.5, 1, "42% S 3s, 33% S 3p"], [17.3, 15.1, 1, "40% S 3s, 28% S 3p"], [22.4, 13.0, 2, "70% S 3s, 28% P 3p"], [24.5, 10.2, 2, "50% S 3s, 37% P 3s"]], "BEB_cross_section_Å²": {"10 eV": 0.0674, "12 eV": 0.85, "15 eV": 2.68, "20 eV": 5.51, "30 eV": 8.94, "50 eV": 11.1, "70 eV": 11.1, "100 eV": 10.2, "200 eV": 7.53, "500 eV": 4.16, "1000 eV": 2.46}, "its_peak": {"eV": 59, "Å²": 11.2}, "BEB_rate_coefficient_for_Maxwellian_electrons_m³_per_s": {"kT = 2 eV": 4.4e-16, "kT = 3 eV": 3.4e-15, "kT = 5 eV": 2e-14, "kT = 10 eV": 9.3e-14}, "agreement": "Its first level, at 9.43 eV, is 2% above ωB97M-V's vertical ionisation energy. Its peak is 9% above that on Hartree–Fock's levels, and its rate at kT = 3 eV is 11% above theirs."}, "in_ωB97M-V": {"dipole_moment_D": 0.35, "mean_polarisability_Å³": 10.6}, "atoms_in_ωB97X-D3(BJ)_Å": "P 0.000 0.000 0.000; S -1.779 -0.272 0.602; S 1.141 -1.004 -1.137", "notes_on_the_results": {"doubts": ["In ωB97M-V, PS2⁺ at the neutral's structure is a mixture of spins (⟨S²⟩ is 0.31, against 0.00 for a pure singlet), and no energy is corrected for that."]}, "run_times": ["ωB97X-D3(BJ) relaxations of a neutral species, with its vibrations, and its single points in four functionals and with spin–orbit coupling, and its ions at that structure, its Hartree–Fock orbitals and its dipole in small fields, in PySCF (3 atoms): 212 s on 4 vCPUs (AMD EPYC).", "ωB97X-D3(BJ) single points of a neutral and its cation, with the neutral's Hartree–Fock orbitals and G0W0 levels, in PySCF (3 atoms): 42 s on 4 vCPUs (AMD EPYC)."]}